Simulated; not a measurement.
{"fragment": "CH3OH", "formula": "CH4O", "covered_by": "F*, 12 in the cell, or 10.8 a nm²", "face": "Mo(321)", "about": "Part of a network of reactions for the thermal atomic layer deposition of Mo on itself. The slab was cut from the crystal at rev-vdW-DF2's lattice (a = 3.149 Å), and is 8.2 Å thick, with its lowest 45% of atoms held. It has narrow (110) terraces, between close-packed steps. In rev-vdW-DF2's tests of this slab with Cl, CO and an adatom, a finer k-mesh than the energies' moved an energy of adsorption by up to 0.02 eV (0.9%), a wider cell (where the site was the same) by 0.010 eV (0.5%), and more held layers by 0.007 eV (0.4%), where the percentages are of those energies' mean size.", "method": "Plane-wave PAW DFT in our DFT code. rev-vdW-DF2 made the structures and vibrations, from starts that learned potentials proposed, and r²SCAN+rVV10, optB88-vdW and RPBE are single points on those structures. optB88-vdW is close kin to rev-vdW-DF2, so their agreement shows little. RPBE has no dispersion, so it binds large fragments too weakly, to the slab and to each other. A star marks what is adsorbed. Energies are electronic, with no zero-point energy unless they say so. PET-MAD ran with D3 dispersion. The slab is Mo66, with its lowest 30 atoms held, in a cell of 1.11 nm² by 25 Å, with a dipole correction. Its k-mesh is 2×2 shifted for structures and 3×3 for energies, which are extrapolated from a Gaussian smearing of 0.2 eV. Each energy had a search for lower electronic states. rev-vdW-DF2's also tested for a magnet, and the other methods have spin only where it found one. In a bond or a structure the slab's atoms are marked (s) and the layer's (l), and z is from the slab's highest atom under the layer alone. Atoms count as bonded within 1.22 times the sum of their covalent radii plus 0.1 Å, and hollows of different stacking aren't told apart. Wavenumbers are with the slab held still, so by the reduced mass the stretch of a bond to one of its atoms is too low, by up to about half where that atom is much the lighter. The layer is held still too, so the stretch of a heavy atom's bond to one of its light atoms can be several times too low. The layer's copies are spectators, and whatever the equation names is added to them. Every structure has that same count, which stay whole on the slab but are arranged anew, and its energy is taken against the layer alone, as its own search arranged it, which needn't be the lowest way. What is added can squeeze the spectators into the rest of a small cell, which can cost more than on a wide face at this coverage. Only a metal atom that is added, bare or in a complex, may bond to spectators, and not if one of its ligands is their like. Any other bond to one counts as another species, and so as another step. Whether such a layer would form, or last at a process's temperature, isn't tested here.", "the_layer_alone_in_rev-vdW-DF2": {"copies_by_their_bonds": {"F to 2 Mo": 6, "F to 3 Mo": 6}}, "known_errors": ["Against 9 binding energies of H, O and small molecules on Ru, Rh and Ir, derived from measurements, the mean absolute error was 0.33 eV (29% of the mean size) in rev-vdW-DF2, 0.49 (43%) in r²SCAN+rVV10, 0.33 (29%) in optB88-vdW and 0.29 (25%) in RPBE. In rev-vdW-DF2, all of them were too strong. RPBE's error is mostly that of NH₃ and two alkanes, which it binds too weakly or not at all. In rev-vdW-DF2, 7 differences between them of over 0.2 eV (0.61 on average) were 25% off, and 100% had the right sign. So rev-vdW-DF2 missed our pass mark (0.2 eV and 25%, with differences under 50% off and 85% right in sign). Trends between faces are barely tested. No measured case had a halogen, a precursor or a large ligand, or was on Mo or a compound.", "That check is of clean faces. Among spectators only two values were checked, water's binding among O on Ru and CO's barrier to burning among O on Rh (with 0.44 of a layer, against the measured 0.5), and the mean absolute error was 0.18 eV (20% of the mean size) in rev-vdW-DF2, 0.33 (37%) in r²SCAN+rVV10, 0.18 (21%) in optB88-vdW and 0.27 (30%) in RPBE. These are too few for a pass.", "A lower arrangement may exist. A fragment that is no step's reactant has seldom had such a start.", "Of 161 random states and tops on covered faces, a search twice as long from another seed found one lower by over 0.1 eV for 29 (18%), by 1.12 eV at most, and only a higher one for 25. It found one for 1 of the 2 that had none.", "In 14 random cases with no spin in the narrower cells, VASP's r²SCAN+rVV10 gave the saddles' heights over their two ends within 0.008 eV of this program's on average (1.0% of their mean size), and 0.04 eV at worst."], "search": "The learned potential PET-MAD relaxed 68 starts, and then 32 changes to the lowest. Another learned potential relaxed the lowest again. DFT relaxed 4 of the proposed structures.", "reaction": "CH3OH(g) → CH3OH*", "its_energy_eV": {"covered": {"rev-vdW-DF2": -0.64, "r²SCAN+rVV10": -0.73, "optB88-vdW": -0.71, "RPBE": 0.14, "range": "0.87 eV, 157% of their mean size (0.09 eV without RPBE)", "signs": "differ, but only by RPBE's"}, "clean": {"rev-vdW-DF2": -1.04, "r²SCAN+rVV10": -1.2, "optB88-vdW": -1.05, "RPBE": -0.45}}, "rise_from_the_clean_face_eV": {"rev-vdW-DF2": 0.4, "r²SCAN+rVV10": 0.46, "optB88-vdW": 0.34, "RPBE": 0.59, "range": "0.25 eV, 56% of their mean size (0.12 eV without RPBE)", "signs": "agree"}, "in_rev-vdW-DF2": {"bonded": "O to 2 Mo", "bonded_on_the_clean_face": "O to 2 Mo", "bonds_to_the_slab_Å": {"O5–Mo(s)": [2.3, 2.33]}, "own_bonds_Å": {"C1–H2": 1.09, "C1–H3": 1.1, "C1–H4": 1.1, "C1–O5": 1.47, "O5–H6": 1.01}, "bader_charge_e": 0.11, "bader_charges_e": {"C1": 0.4, "H2": 0.08, "H3": 0.06, "H4": 0.06, "O5": -1.13, "H6": 0.64}, "work_function_eV": {"the_layer_alone": 5.55, "with_it": 4.81}, "wavenumbers_cm-1": "111 125 140 216 279 358 893 897 1110 1134 1396 1409 1442 1446 2920 2984 3071 3103", "to_the_nearest_spectators_Å": ["H6–F(l) 1.59", "H2–F(l) 2.34", "O5–F(l) 2.86"], "structure_Å": "C1 0.00 0.00 2.86; H2 -0.76 -0.76 3.05; H3 0.97 -0.30 3.26; H4 -0.32 0.97 3.25; O5 0.12 0.12 1.40; H6 0.78 0.86 1.18; Mo(s) -1.72 0.20 -0.03; Mo(s) 0.35 -1.65 -0.06; F(l) 1.74 2.07 0.80; F(l) -2.13 -1.45 1.28; F(l) 1.45 -2.41 1.54"}, "run_times": ["a search for a fragment's layers with the learned potential PET-MAD (92 atoms): 2,393 s on 16 vCPUs (AMD EPYC).", "anneals by molecular dynamics, and relaxations with a learned potential, and not DFT (78 atoms): 131 s on one shared H100.", "relaxations with a learned potential, and not DFT, 2 runs (78 to 84 atoms): 1 to 2 s each on one shared H100.", "rev-vdW-DF2 relaxation of a slab in our DFT code, 8 runs (78 to 84 atoms): 88 to 466 s each on 16 vCPUs (AMD EPYC, Intel Xeon).", "rev-vdW-DF2 single point on a slab in our DFT code, with a search for lower electronic states, 4 runs (78 to 84 atoms): 23 to 1,319 s each on 16 vCPUs (AMD EPYC, Intel Xeon).", "a search for a fragment's poses with the learned potential PET-MAD (72 atoms): 202 s on 16 vCPUs (Intel Xeon).", "a search for a fragment's poses among spectators with the learned potential PET-MAD (84 atoms): 453 s on 16 vCPUs (AMD EPYC).", "r²SCAN+rVV10 single point on a slab in our DFT code, with a search for lower electronic states, 2 runs (78 to 84 atoms): 198 to 218 s each on 16 vCPUs (AMD EPYC).", "optB88-vdW single point on a slab in our DFT code, with a search for lower electronic states, 2 runs (78 to 84 atoms): 74 to 85 s each on 16 vCPUs (AMD EPYC).", "RPBE single point on a slab in our DFT code, with a search for lower electronic states, 2 runs (78 to 84 atoms): 56 to 113 s each on 16 vCPUs (AMD EPYC, Intel Xeon).", "rev-vdW-DF2 force constants of an adsorbate by finite differences in our DFT code (84 atoms): 840 s on 16 vCPUs (AMD EPYC)."]}